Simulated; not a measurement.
{"formula": "HgPu2O2", "space_group": "I4/mmm", "property": "optical response and colour of a metal", "method": {"name": "r²SCAN", "program": "dft", "known_error": "In our tests on 21 metals, its reflectance near 633 nm missed the measured one by 4 percentage points in the median, but by 19 to 28 in copper, TiN and AuAl₂, and in an earlier test by 38 in VN."}, "notes": ["The spectrum is that of independent particles, without local fields or spin–orbit coupling. The free electrons' damping isn't calculated, but taken as 0.1 eV. The transitions between bands are smeared by 0.1 eV, and their lifetimes, which would smooth peaks and dips, are left out.", "A reflectance is a flat surface's at normal incidence, and the colour is that of its mirror reflection in daylight. They and ε are means over polarisations. The film is free-standing and has that mean ε, and the sunlight is AM1.5G. The sphere is far smaller than the wavelength, and a value for a range is a mean over photon energy.", "The lowest plasmon is taken as the first energy at which ε₁ rises through zero with an ε₂ under 2, or under 5 if that zero is sharp. The strongest peak of energy loss can lie far higher. Over 8 eV ε₁ often grazes zero, so the plasmon can be many eV wide, and another zero could have counted. Its energy hasn't been tested against measurement.", "The remaining notes are on the crystal's structure and ground state.", "A partly filled 5f shell has several states in r²SCAN, and a calculation can end in one that is up to 0.1 eV per atom above the lowest, with another gap and another ranking of the magnetic orders. In our tests, r²SCAN's volumes for metals with moments on plutonium ran from 6% too small to 10% too large.", "The ground state's moments on plutonium are the spins alone, without the orbital moments that spin–orbit coupling brings. The real moments on plutonium, and their order, may be quite different, and in many such metals they vanish.", "DFT can miss strong correlation in the 5f bands of plutonium, so the real states at the Fermi level may be quite different.", "Without a U, r²SCAN can turn an insulating oxide or halide with moments into a metal.", "r²SCAN can give a metal moments that are too large, or that the real one lacks, and can choose the wrong order."], "caution": "Some of these results are doubtful; see the notes after them.", "values": {"unscreened_plasma_energy_of_free_electrons_eV": 2.09, "polarisation_of_plasmon_and_onset": "across c", "lowest_plasmon_eV": 13.96, "interband_onset_eV": null, "reflectance_percent": {"450 nm": 24, "550 nm": 43, "633 nm": 51, "650 nm": 53}, "permittivity_at_633_nm": {"ε1": -3.1, "ε2": 7.1}, "interband_ε2": {"0.5 eV": 36, "0.75 eV": 28, "1 eV": 23, "1.25 eV": 20, "1.5 eV": 14, "2 eV": 6.8, "3 eV": 3.0, "5 eV": 5.5}, "plasmonic_quality_−ε1/ε2_at_633_nm": 0.44, "colour_CIELAB": {"L*": 71, "a*": 1, "b*": 23, "C*": 23}, "sunlight_absorbed_by_an_opaque_piece_percent": 52, "daylight_through_a_10_nm_film_percent": 58, "width_of_hyperbolic_range_eV": null, "absorption_of_a_small_sphere_in_water_um2_per_um3": {"400 to 700 nm": 35, "700 to 1350 nm": 7.9}, "mean_interband_ε2_from_800_to_2500_nm": 24}, "structure": {"cell": {"a": 4.005, "c": 12.431}, "sites": [["Hg", "2a", 0, 0, 0], ["Pu", "4e", 0, 0, 0.3448], ["O", "4d", 0, 0.5, 0.25]], "relaxed_in": "r²SCAN", "starting_structure": "a guess, made by putting other elements into another crystal's structure, and relaxing or resizing it with learned potentials"}, "ground_state": {"method": "r²SCAN", "program": "dft", "energy_above_hull_meV_per_atom": 5, "magnetic_order": "antiferromagnetic"}, "notes_on_the_results": {"notes": ["The free electrons' plasma energy is 2.09 eV (2.5 across c and 0.8 along c). The plasmon is given for light polarised across c, where the crystal conducts best. That polarisation's ε₁ first rises through zero at 2.85 eV, but with an ε₂ of 3.5 that is too damped to count as a plasmon. With such a loss a zero counts only if its width is under a fifth of its energy, and this one's width is more than that energy. The lowest zero that is sharp, or has little loss, is the plasmon at 13.96 eV.", "Up to 8 eV, the mean ε₂ of the transitions between bands has a local peak of 6.3 at 5.4 eV. For light polarised across c, the ε₂ of the transitions between bands is already over 1 at 0.3 eV, the lowest energy that is looked at, so no onset is given. A clear window, in which it stays under 1 just above the plasmon, is looked for only where the plasmon lies under 5 eV.", "At 633 nm, by axis, ε is −5.2 + 6.5i across c and 1.0 + 8.2i along c. Depending on the polarisation, the reflectance runs from 36 to 59%, a contrast of 23 points.", "Between 0.5 and 5 eV, a small sphere of it in water absorbs with its most prominent peak at 2.40 eV, where its cross-section for each volume is 47 μm² per μm³ and ε is −2.9 + 3.8i for the polarisation that absorbs most. The sphere's plasmon needs ε₁ near −3.5 and a small ε₂.", "From 0.3 eV, the lowest energy that is looked at, to 2.85 eV, ε₁ is negative for one polarisation and positive for another, and that is the widest of several such stretches. But to count as hyperbolic it has to be larger in size than ε₂ in both, and no such range is 0.05 eV wide. Within that stretch it comes nearest at 0.68 eV, where ε is −9.5 + 44i across c and 11 + 14i along c.", "These are the figures of the magnetic order that is given, and can change much with that order. The plasma energy and colour can be far off if the moments are false. Correlation, which makes the electrons of a narrow f band heavier, is left out, so the real plasma energies are probably lower. Its magnetic order, with its orbitals, has less symmetry than the structure, and so adds to any difference between polarisations. Domains, or warmth, would average that part out. r²SCAN misplaces the f levels of Pu, so the transitions from or to them are unreliable.", "The order of its spins splits polarisations that the structure makes alike, so its contrast between polarisations and any hyperbolic range may owe something to that order, and aren't given as values.", "The remaining notes are on the crystal's structure and ground state.", "In its magnetic order, a distortion strains the crystal by up to 0.4%, which is averaged out in the structure that is given."]}, "run_times": {"this_property": ["r²SCAN single point with independent-particle optics (10 atoms, 480 k-points, 106 empty bands, k·p interpolation between the k-points, spin-polarised): 2.1 h on 16 vCPUs (Intel Xeon)."]}}